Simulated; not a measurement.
{"series": "Guests making the same hops into vacancies of amorphous Hf₄₁Si₁₁N₄₈, in which only the guest changes", "guest": "La", "host": "amorphous Hf₄₁Si₁₁N₄₈", "what": "One La atom on a site of Hf, hopping into a vacancy of that site's element beside it. A real glass needn't diffuse by vacancies, which can close up, above all when it's warm.", "method": "Plane-wave PAW DFT in our DFT code, in neutral cells at the host's own lattice, with a Gaussian smearing of 0.1 eV and no vibrational terms. r²SCAN relaxed the atoms to about 0.025 eV/Å, and ran climbing-image elastic bands to 0.06, at the one k-point (¼, ¼, ¼) and without the program's default test that a top has only one unstable direction. Its energies are single points with a search for lower electronic states, on a shifted 2×2×2 mesh, with a smooth cutoff centred on 510 eV, and are extrapolated to no smearing. PBEsol and RPBE have the same structures, scaled to the host's volume in that functional, with no relaxation or search of their own, so a very low barrier can come out negative. They start from r²SCAN's state, or for a foreign guest from V to Ni afresh, with a moment on it.", "search": "The learned potential PET-MAD-S 1.6 tried 24 random vacancies, each with up to three of its nearest like atoms. 21 stayed open at both ends of a hop with a barrier, and each took its easiest such hop. r²SCAN ran 12 of them for the host's own atom, and these are among those that it confirmed. So they aren't a fair sample of all its sites, and probably favour that atom over a guest. A guest starts from that atom's band. The potential also relaxed three bowed paths for it, and r²SCAN ran the lowest that went another way, if that was about as low. Other neighbours' hops, and the vacancy's way back round the guest, weren't tried.", "definitions": "The substitution energy is that of exchanging a host atom for the guest, with both elements as reservoirs. It and the binding count from any lower state to which the host relaxed once its atom was put back (host_settled_by_eV). A vacancy's formation energy is against its own element too. The binding is positive where the guest makes the vacancy cheaper to form. The barrier is the path's top over its start. The activation over the host's own atom is the guest's barrier, less that atom's on the same hop and less the binding. An element's reference is its crystal, relaxed in each functional: double hexagonal close-packed La; hexagonal close-packed Hf. A rate is (kT/h) exp(−barrier/kT), with that prefactor assumed, for a guest that is already at the start. It ignores the hop back, and so is no rate of diffusion. Neighbours lie within 0.45 Å of the sum of the two covalent radii. Charges and volumes are Bader's, and are null where the program warned of unstable basins at or beside the guest, and for Be, whose charges proved erratic. Moments are Hirshfeld's, and in a host that is otherwise no magnet a small one on the cell alone may be an artefact. atoms_near lists those within 3.6 Å of the guest, by their x, y and z from it in Å. band is at the one k-point, and gives each image's distance of the guest from its start in Å, and its energy in eV. Of the other bands, an unfinished one was usually stopped as too high, so its top is no saddle, and one to no well ends under 0.05 eV below its top. band's_warnings are the program's own codes. estimated_change_at_a_relaxed_volume_eV comes from the pressures and the bulk modulus, and isn't included in any value.", "lab_check": "This sort of host hasn't been checked. In metallic glasses, changes between guests in the main method's mean activation over the host's own atom missed those in measured activation energies of diffusion by 105% of their size.", "known_errors": "Sites differ, and one guest's barriers in one host scatter by a median 60% of their mean. A missed path leaves a barrier too high. Twice as many bowed paths from another seed moved 48 barriers by a mean of 0.000 eV (0.0% of their mean size). Going from the one k-point to the mesh moved 1309 barriers of voids and vacancies by a mean of 0.05 eV (5% of their mean size), and a 3×3×3 mesh then moved 16 voids' barriers by a mean of 0.02 eV (1% of their mean size). VASP's r²SCAN, on the same structures, differed from 23 barriers by a mean of 0.005 eV (0.5% of their mean size). The test of a top's order left 13 voids' barriers unchanged, 12 of them in metallic glasses. Three more, in trial cells of nitrides, gave no comparison, as the repeat found a lower start. No larger cell was tried.", "the_host": {"cells": "3 periodic cells with no surface, chosen from four or five for a low energy and no strong Bragg peak, though so small a cell can be partly ordered or demixed. Learned potentials quenched them from the melt (NEP89, under 1 GPa, at about 600 K/ps; PET-MAD-S 1.6 at about 300 K/ps), with springs to keep hot anions from pairing. The learned PET-MAD-S 1.6 annealed each briefly and kept whichever of 430 or more local disturbances, swaps of unlike atoms among them, lowered it, and r²SCAN relaxed it to about zero stress. Such a glass can still settle further, and a deposited film can be more porous, less pure or crystalline.", "atoms_in_a_cell": {"Hf": 46, "N": 54, "Si": 12}, "in_r²SCAN_without_spin": {"density_g_cm3": 9.89, "one_cell's_rough_bulk_modulus_GPa": 170, "states_at_the_Fermi_level_per_eV_and_atom": 0.15, "mean_Bader_charges_e": {"Hf": 2.19, "N": -1.85, "Si": -0.09}}}, "over_the_hops": {"on_Hf_sites": {"substitution_energy_eV": {"count": 4, "mean": {"r²SCAN": 0.68, "PBEsol": 0.78, "RPBE": 0.56}, "r²SCAN's_range": [-0.11, 1.46], "r²SCAN's_standard_error": 0.36, "methods'_agreement_beyond_0.05_eV": {"on_each_member's_sign": {"agree": 3, "disagree": 0, "too_close_to_tell": 1}, "on_each_pair's_order": {"agree": 6, "disagree": 0}}}, "binding_to_the_vacancy_eV": {"count": 4, "mean": {"r²SCAN": 0.57, "PBEsol": 0.6, "RPBE": 0.47}, "r²SCAN's_range": [-0.44, 1.73], "r²SCAN's_standard_error": 0.45, "methods'_agreement_beyond_0.05_eV": {"on_each_member's_sign": {"agree": 4, "disagree": 0}, "on_each_pair's_order": {"agree": 6, "disagree": 0}}}, "barrier_eV": {"count": 3, "mean": {"r²SCAN": 1.19, "PBEsol": 1.19, "RPBE": 1.15}, "r²SCAN's_range": [0.83, 1.44], "r²SCAN's_standard_error": 0.19, "methods'_agreement_beyond_0.05_eV": {"on_each_member's_sign": {"agree": 3, "disagree": 0}, "on_each_pair's_order": {"agree": 3, "disagree": 0}}}, "activation_over_the_host's_own_atom_eV": {"count": 3, "mean": {"r²SCAN": -1.35, "PBEsol": -1.34, "RPBE": -1.05}, "r²SCAN's_range": [-0.97], "r²SCAN's_standard_error": 0.2, "methods'_agreement_beyond_0.05_eV": {"on_each_member's_sign": {"agree": 3, "disagree": 0}, "on_each_pair's_order": {"agree": 3, "disagree": 0}}}}}, "hops": [{"hop": 1, "cell": 1, "between_sites_of": "Hf", "doubts": ["Some of these results are doubtful; see the notes after them."], "barrier_eV": {"PBEsol": 1.16, "RPBE": 1.24}, "end_over_start_eV": {"r²SCAN": 1.29, "PBEsol": 1.15, "RPBE": 1.16}, "substitution_energy_eV": {"r²SCAN": 1.09, "PBEsol": 1.22, "RPBE": 0.88}, "binding_to_the_vacancy_eV": {"r²SCAN": 1.73, "PBEsol": 1.76, "RPBE": 1.47}, "activation_over_the_host's_own_atom_eV": {"PBEsol": -1.79, "RPBE": -1.38}, "barrier_of_the_host's_own_atom_eV": {"r²SCAN": 1.19, "PBEsol": 1.19, "RPBE": 1.15}, "vacancy's_formation_energy_with_no_guest_eV": {"r²SCAN": 2.81, "PBEsol": 3.36, "RPBE": 2.31}, "log10_of_the_hop's_rate_per_s": {"100 °C": {"r²SCAN": -4.8, "PBEsol": -2.7, "RPBE": -3.8, "spread": 2.1}, "400 °C": {"r²SCAN": 3.3, "PBEsol": 4.5, "RPBE": 3.9, "spread": 1.2}}, "in_r²SCAN": {"with_no_vacancy": {"distance_from_the_site_Å": 0.2, "neighbours": {"Hf": {"count": 11, "shortest_Å": 3.08, "mean_Å": 3.63}, "N": {"count": 5, "shortest_Å": 2.44, "mean_Å": 2.52}, "Si": {"count": 3, "shortest_Å": 2.79, "mean_Å": 2.97}}, "charge_e": 1.61, "volume_Å³": 17.7, "moment_μB": 0.0}, "at_the_start": {"neighbours": {"Hf": {"count": 11, "shortest_Å": 3.4, "mean_Å": 3.76}, "N": {"count": 6, "shortest_Å": 2.38, "mean_Å": 2.6}, "Si": {"count": 3, "shortest_Å": 3.03, "mean_Å": 3.09}}, "charge_e": 1.89, "volume_Å³": 18.8, "moment_μB": 0.0, "atoms_near": "N 0.96 -1.99 -0.89; N -1.01 0.88 -2.10; N 0.56 -0.95 2.34; N 0.08 2.65 -0.19; N -1.51 1.36 1.81; N 2.73 -0.08 0.29; Si -2.73 -1.32 0.00; Si -1.16 2.44 -1.42; Si 0.25 -3.16 0.22; Hf 2.45 0.13 2.35; Hf -0.57 0.40 3.41; Hf -0.24 3.06 1.85"}, "at_the_top": {"neighbours": {"Hf": {"count": 10, "shortest_Å": 3.31, "mean_Å": 3.71}, "N": {"count": 7, "shortest_Å": 2.27, "mean_Å": 2.67}, "Si": {"count": 2, "shortest_Å": 3.09, "mean_Å": 3.35}}, "charge_e": 1.95, "volume_Å³": 19.5, "moment_μB": 0.0, "atoms_near": "N 0.16 -2.26 0.19; N -1.96 0.81 -1.18; N 2.08 -0.35 1.29; N 0.71 2.01 -1.64; N -0.72 2.48 0.80; N 1.92 -0.62 -2.16; Si -2.02 2.31 -0.37; N -1.09 -1.27 -2.71; Hf 1.09 3.12 0.05; Hf -0.96 0.90 -3.05; Hf 2.21 -2.41 1.02; Hf -0.81 -3.00 -1.47; N -0.24 -1.19 3.32"}, "moving_most_across_the_top": "the guest", "at_the_end": {"neighbours": {"Hf": {"count": 9, "shortest_Å": 3.25, "mean_Å": 3.59}, "N": {"count": 7, "shortest_Å": 2.3, "mean_Å": 2.59}, "Si": {"count": 1, "shortest_Å": 3.12, "mean_Å": 3.12}}, "charge_e": 1.94, "volume_Å³": 18.8, "moment_μB": 0.0}, "jump_Å": 1.76, "neighbours_left_behind": 9, "other_atoms_that_moved_over_1_Å": [], "band": [[0.0, 0.0], [0.0, 0.11], [0.1, 0.22], [0.5, 0.58], [0.9, 1.13], [1.4, 1.32], [1.5, 1.32], [1.8, 1.29]], "moved_with_spin": false, "rise_in_the_cell's_pressure_from_start_to_top_GPa": 0.27, "estimated_change_at_a_relaxed_volume_eV": {"barrier": -0.02}}, "notes_on_the_results": {"doubts": ["The end lies under 0.05 eV below the top, on the band or in the single points, so the guest may fall straight back."]}}, {"hop": 2, "cell": 1, "between_sites_of": "Hf", "no_barrier": "From both sites the guest relaxed to within 1 Å of one place, so it makes no hop between them.", "substitution_energy_eV": {"r²SCAN": 0.29, "PBEsol": 0.43, "RPBE": 0.37}, "binding_to_the_vacancy_eV": {"r²SCAN": 0.55, "PBEsol": 0.53, "RPBE": 0.52}, "barrier_of_the_host's_own_atom_eV": {"r²SCAN": 1.35, "PBEsol": 1.35, "RPBE": 1.36}, "vacancy's_formation_energy_with_no_guest_eV": {"r²SCAN": 2.23, "PBEsol": 2.63, "RPBE": 1.91}, "in_r²SCAN": {"with_no_vacancy": {"distance_from_the_site_Å": 0.4, "neighbours": {"Hf": {"count": 9, "shortest_Å": 3.26, "mean_Å": 3.43}, "N": {"count": 5, "shortest_Å": 2.48, "mean_Å": 2.69}, "Si": {"count": 2, "shortest_Å": 3.02, "mean_Å": 3.1}}, "charge_e": 1.57, "volume_Å³": 20.4, "moment_μB": 0.0}, "at_the_start": {"neighbours": {"Hf": {"count": 8, "shortest_Å": 3.18, "mean_Å": 3.43}, "N": {"count": 5, "shortest_Å": 2.51, "mean_Å": 2.69}, "Si": {"count": 2, "shortest_Å": 3.09, "mean_Å": 3.14}}, "volume_Å³": 20.9, "moment_μB": 0.1, "cell's_moment_μB": 0.7}}}, {"hop": 3, "cell": 2, "between_sites_of": "Hf", "barrier_eV": {"r²SCAN": 1.44, "PBEsol": 1.44, "RPBE": 1.41}, "end_over_start_eV": {"r²SCAN": -0.13, "PBEsol": -0.28, "RPBE": -0.09}, "substitution_energy_eV": {"r²SCAN": -0.11, "PBEsol": 0.05, "RPBE": -0.22}, "binding_to_the_vacancy_eV": {"r²SCAN": -0.44, "PBEsol": -0.34, "RPBE": -0.51}, "activation_over_the_host's_own_atom_eV": {"r²SCAN": -0.97, "PBEsol": -0.94, "RPBE": -0.62}, "barrier_of_the_host's_own_atom_eV": {"r²SCAN": 2.84, "PBEsol": 2.73, "RPBE": 2.54}, "log10_of_the_hop's_rate_per_s": {"100 °C": {"r²SCAN": -6.5, "PBEsol": -6.6, "RPBE": -6.1, "spread": 0.5}, "400 °C": {"r²SCAN": 2.4, "PBEsol": 2.3, "RPBE": 2.6, "spread": 0.3}}, "in_r²SCAN": {"with_no_vacancy": {"distance_from_the_site_Å": 0.3, "neighbours": {"Hf": {"count": 10, "shortest_Å": 3.38, "mean_Å": 3.61}, "N": {"count": 5, "shortest_Å": 2.28, "mean_Å": 2.64}, "Si": {"count": 3, "shortest_Å": 3.05, "mean_Å": 3.2}}, "charge_e": 1.73, "volume_Å³": 19.5, "moment_μB": 0.0}, "at_the_start": {"neighbours": {"Hf": {"count": 8, "shortest_Å": 3.35, "mean_Å": 3.65}, "N": {"count": 5, "shortest_Å": 2.33, "mean_Å": 2.6}, "Si": {"count": 2, "shortest_Å": 3.07, "mean_Å": 3.11}}, "charge_e": 1.82, "volume_Å³": 20.8, "moment_μB": 0.0, "cell's_moment_μB": 0.6, "atoms_near": "N -2.18 0.34 0.76; N 0.82 -2.09 0.67; N 0.58 1.75 -1.75; N 2.36 -0.68 -1.41; N -1.64 -2.21 -1.05; Si 1.58 1.90 1.81; Si 0.44 0.13 3.13; Hf -2.97 -1.51 0.37; Hf 1.45 0.45 -2.99; Hf 1.52 3.09 -0.68; Hf -2.22 0.52 2.69; Hf 2.80 -2.19 0.20"}, "at_the_top": {"neighbours": {"Hf": {"count": 6, "shortest_Å": 3.22, "mean_Å": 3.71}, "N": {"count": 2, "shortest_Å": 2.21, "mean_Å": 2.35}, "Si": {"count": 2, "shortest_Å": 3.01, "mean_Å": 3.21}}, "charge_e": 1.83, "volume_Å³": 24.2, "moment_μB": 0.0, "cell's_moment_μB": 0.8, "atoms_near": "N -1.80 -0.76 1.02; N 1.37 0.95 -1.84; Si 2.21 0.84 1.87; Hf 2.32 2.15 -0.57; N 0.70 3.24 0.12; N -2.64 1.38 -1.61; Si 1.02 -0.95 3.11; Hf -1.66 -0.65 2.97; N 1.22 -3.15 0.80"}, "moving_most_across_the_top": "the guest", "at_the_end": {"neighbours": {"Hf": {"count": 10, "shortest_Å": 3.23, "mean_Å": 3.73}, "N": {"count": 5, "shortest_Å": 2.25, "mean_Å": 2.48}, "Si": {"count": 2, "shortest_Å": 3.23, "mean_Å": 3.31}}, "charge_e": 1.88, "volume_Å³": 20.5, "moment_μB": 0.0}, "jump_Å": 2.58, "neighbours_left_behind": 8, "other_atoms_that_moved_over_1_Å": [], "band": [[0.0, 0.0], [0.2, 0.15], [0.6, 0.77], [1.3, 1.46], [1.8, 1.03], [2.2, 0.36], [2.4, 0.08], [2.5, -0.12], [2.6, -0.18]], "moved_with_spin": false, "rise_in_the_cell's_pressure_from_start_to_top_GPa": 0.05, "estimated_change_at_a_relaxed_volume_eV": {"barrier": -0.01}}}, {"hop": 4, "cell": 3, "between_sites_of": "Hf", "barrier_eV": {"r²SCAN": 0.83, "PBEsol": 0.98, "RPBE": 0.81}, "end_over_start_eV": {"r²SCAN": 0.74, "PBEsol": 0.93, "RPBE": 0.6}, "substitution_energy_eV": {"r²SCAN": 1.46, "PBEsol": 1.4, "RPBE": 1.21}, "binding_to_the_vacancy_eV": {"r²SCAN": 0.46, "PBEsol": 0.46, "RPBE": 0.4}, "activation_over_the_host's_own_atom_eV": {"r²SCAN": -1.47, "PBEsol": -1.3, "RPBE": -1.14}, "barrier_of_the_host's_own_atom_eV": {"r²SCAN": 1.84, "PBEsol": 1.82, "RPBE": 1.55}, "vacancy's_formation_energy_with_no_guest_eV": {"r²SCAN": 2.15, "PBEsol": 2.54, "RPBE": 1.77}, "log10_of_the_hop's_rate_per_s": {"100 °C": {"r²SCAN": 1.7, "PBEsol": -0.4, "RPBE": 2.0, "spread": 2.4}, "400 °C": {"r²SCAN": 6.9, "PBEsol": 5.8, "RPBE": 7.1, "spread": 1.3}}, "in_r²SCAN": {"with_no_vacancy": {"distance_from_the_site_Å": 0.2, "neighbours": {"Hf": {"count": 10, "shortest_Å": 3.19, "mean_Å": 3.37}, "N": {"count": 7, "shortest_Å": 2.29, "mean_Å": 2.53}}, "charge_e": 1.77, "volume_Å³": 17.5, "moment_μB": 0.0, "cell's_moment_μB": 0.3}, "at_the_start": {"neighbours": {"Hf": {"count": 10, "shortest_Å": 3.14, "mean_Å": 3.48}, "N": {"count": 7, "shortest_Å": 2.34, "mean_Å": 2.53}}, "charge_e": 1.86, "volume_Å³": 18.0, "moment_μB": 0.0, "atoms_near": "N 1.17 -1.81 -0.92; N 0.46 0.75 -2.30; N -2.28 0.82 -0.49; N 2.05 -0.24 1.41; N 0.01 1.88 1.80; N -0.52 -1.33 2.22; N -1.54 -2.20 -0.47; Hf 0.78 0.23 3.04; Hf -1.91 2.37 1.12; Hf 2.26 -0.56 -2.34; Hf 2.50 -2.10 0.62; Hf -1.76 1.03 -2.68; Hf -3.18 -1.04 -0.81"}, "at_the_top": {"neighbours": {"Hf": {"count": 9, "shortest_Å": 3.13, "mean_Å": 3.54}, "N": {"count": 5, "shortest_Å": 2.25, "mean_Å": 2.63}, "Si": {"count": 1, "shortest_Å": 3.23, "mean_Å": 3.23}}, "charge_e": 1.81, "volume_Å³": 20.2, "moment_μB": 0.0, "cell's_moment_μB": 0.5, "atoms_near": "N -1.10 0.75 1.81; N 0.90 -1.40 1.60; N -0.69 -0.31 -2.50; N -0.19 -2.67 -0.88; Hf 1.02 -1.74 -2.40; N 2.89 0.91 0.86; Hf 0.56 1.43 -2.76; Si 0.22 3.09 -0.89; N 2.17 0.13 -2.40; Hf -0.51 -1.04 3.08; N -3.28 -0.38 -0.44; Hf -3.03 1.11 1.10; Hf 1.11 -3.18 0.59; Hf 2.73 -0.53 2.27"}, "moving_most_across_the_top": "the guest", "at_the_end": {"neighbours": {"Hf": {"count": 9, "shortest_Å": 3.1, "mean_Å": 3.56}, "N": {"count": 5, "shortest_Å": 2.24, "mean_Å": 2.57}, "Si": {"count": 1, "shortest_Å": 3.03, "mean_Å": 3.03}}, "charge_e": 1.8, "volume_Å³": 19.9, "moment_μB": 0.0, "cell's_moment_μB": 0.5}, "jump_Å": 2.29, "neighbours_left_behind": 8, "other_atoms_that_moved_over_1_Å": [], "band": [[0.0, 0.0], [0.2, 0.1], [0.6, 0.38], [1.0, 0.6], [1.4, 0.78], [1.6, 0.84], [2.0, 0.78], [2.3, 0.75]], "moved_with_spin": false, "rise_in_the_cell's_pressure_from_start_to_top_GPa": -0.18, "estimated_change_at_a_relaxed_volume_eV": {"barrier": 0.01}}}], "run_times": ["r²SCAN relaxations and elastic bands in our DFT code, for a hop into a vacancy, 3 runs (111 atoms): 30 to 61 s each on one H200.", "searches for lower electronic states, and single points in r²SCAN, PBEsol and RPBE, in our DFT code, 4 runs (111 atoms): 88 to 155 s each on one H200.", "a search for paths on the learned potential PET-MAD-S 1.6, 4 runs (111 atoms): 290 to 427 s each on 4 vCPUs (Intel Xeon).", "r²SCAN relaxations and elastic bands in our DFT code, for a hop into a vacancy, 5 runs (111 atoms): 19 to 57 s each on one H100.", "searches for lower electronic states, and single points in r²SCAN, PBEsol and RPBE, in our DFT code, 11 runs (111 to 112 atoms): 36 to 169 s each on one H100.", "r²SCAN relaxations in our DFT code, of a guest on the host's site, 4 runs (112 atoms): 223 to 434 s each on 8 vCPUs (AMD EPYC, AMD EPYC 9755).", "r²SCAN relaxation of an element's crystal in our DFT code, 2 runs (2 to 4 atoms): 15 to 338 s each on 8 vCPUs (AMD EPYC).", "PBEsol relaxation of an element's crystal in our DFT code, 2 runs (2 to 4 atoms): 10 to 19 s each on 8 vCPUs (AMD EPYC).", "RPBE relaxation of an element's crystal in our DFT code, 2 runs (2 to 4 atoms): 11 to 20 s each on 8 vCPUs (AMD EPYC)."]}